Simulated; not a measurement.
{"formula": "AgBiS2", "space_group": "R-3m", "property": "point defect", "of": {"defect": "interstitial S"}, "method": {"name": "DD-RSH-CAM supercell at one k-point, with the atoms held where r²SCAN left them after a search in PBEsol, and corrected for its size", "program": "VASP 6.6.1, with our DFT code for the band gap and the permittivities, our DFT code for the step to the valence-band top, and pydefect 0.10.1 for the correction", "known_error": "This sort of defect wasn't checked systematically, but donors' levels deeper than 0.1 eV were 0.4 eV from measured ones on average, and anion vacancies' 0.2 eV. Any check of this hybrid's levels against measurement, here or in the notes, used r²SCAN's step from the supercell's highest filled level to the valence-band top. None was repeated with the hybrid's own step, which is used here. That step is calculated in our DFT code, and is taken to be the same in VASP."}, "notes": ["Charges from +2 to −2 were calculated, in a supercell of 48 atoms whose images lie 10.5 Å apart. There, at one mean-value k-point, away from Γ, VASP relaxed 16 defect structures with PBEsol, and then, with r²SCAN, the best at each charge that the defect held. A relaxation stops, often at its first step in the second functional, once it is predicted to gain under 4 meV more in the first or 8 meV in the second, and that gain is counted. One that runs out of steps may have up to 50 meV left. The size correction (after Kumagai and Oba) uses a static permittivity of 34 to 116 by axis.", "Only its likeliest places were calculated, so a lower one may have been missed. Only the nearest neighbours are listed, so longer bonds may be left out.", "The remaining notes are on the crystal's structure and ground state.", "A measured crystal that otherwise matches it is reported with a distortion to a lower symmetry, which the calculated one lacks.", "A real form can lie above another if it is made at high pressure or temperature. DFT can also misrank two forms, as r²SCAN puts rutile above anatase, and hcp Co above bcc.", "r²SCAN puts Cu's and Ag's filled d levels too high, so such a compound's gap is typically 0.6 to 1.1 eV too narrow, and can close.", "With spin–orbit coupling a gap in r²SCAN is usually too narrow, so it needn't be nearer the real one than the gap without."], "caution": "Some of these results are doubtful; see the notes after them.", "values": {"host_band_gap_eV": 1.03, "stable_charges": [0], "transition_levels": []}, "structure": {"cell": {"a": 4.027, "c": 19.014}, "sites": [["Ag", "3a", 0, 0, 0], ["Bi", "3b", 0, 0, 0.5], ["S", "6c", 0, 0, 0.2524]], "relaxed_in": "r²SCAN", "starting_structure": "a measured one from the Crystallography Open Database"}, "ground_state": {"method": "r²SCAN", "program": "our DFT code", "energy_above_hull_meV_per_atom": 10, "magnetic_order": "none"}, "notes_on_the_results": {"notes": ["VASP then ran DD-RSH-CAM on four of the defect's structures and on the perfect cell, with the atoms held. Those are the states that were stable in r²SCAN or might become so, and the hybrid hasn't tested any other charge. The valence-band top is the perfect cell's highest level, moved by DD-RSH-CAM's own step from its k-point to the true top, and the gap of 1.0 eV is DD-RSH-CAM's by our DFT code. These values leave out spin–orbit coupling, which narrows the ground state's gap by 0.42 eV. The step from the perfect cell's highest filled level to the valence-band top is 0.43 eV, by two DD-RSH-CAM runs in our DFT code on r²SCAN's structures: the perfect supercell at its one k-point, and the crystal's own cell on a k-mesh. Having only one k-point shifts that level, usually downwards through the exact exchange, and counting the step from it cancels that error. DD-RSH-CAM's share of exact exchange falls from 100% at short range to 7% at long range, which is the inverse of the crystal's electronic permittivity, and is half way between at 0.4 Å.", "The defect is neutral at every Fermi level, with no level found in the gap. No positive state was found to be stable in the gap (though the crossing (+1/0) lies only 0.06 eV inside the valence band). No negative state was found to be stable in the gap (though the crossing (0/−2) lies only 0.21 eV inside the conduction band).", "Counting from the valence-band top, the study from r²SCAN's energies, in HSE06's gap of 1.1 eV, has no level in the gap.", "At a charge of 0, it has 1 S at 2.02 Å, and one S atom has moved 0.9 Å away from it.", "At a charge of −2 at least one starting structure didn't settle, or rearranged the whole cell, and is left out. Not every starting structure settled in the search for a distortion that traps a hole at a charge of −2, so a lower state at a charge of −1 may have been missed.", "The remaining notes are on the crystal's structure and ground state.", "The crystal's relaxation began in space group P-3m1 with 12 atoms in the primitive cell, and ended within 0.03 Å of the higher symmetry of space group R-3m.", "The crystal lies 10 meV per atom above another structure of this formula, one from our own calculations in space group P3_121."]}, "run_times": {"this_property": ["Our DFT code, r²SCAN DFPT permittivity and Born charges with their ground state (4 atoms, 196 k-points, 784-point k-mesh for the density and further k-points of its own for the field's response): 74 s on 4 vCPUs (AMD EPYC).", "Our DFT code, RPA@r²SCAN dielectric matrix at one q-point with its ground state (4 atoms, 4 k-points, 799 empty bands, 150 eV screening cutoff): 7 s on 4 vCPUs (AMD EPYC).", "Our DFT code, DD-RSH-CAM single point, 2 runs (4 atoms, 196 k-points): 22 s each on 16 vCPUs (AMD EPYC).", "Our DFT code, DD-RSH-CAM's screened stand-in single point with band energies (4 atoms, 196 k-points, bands at 6 k-points): 49 s on 16 vCPUs (AMD EPYC).", "Our DFT code, r²SCAN single point (4 atoms, 108 k-points): 5 s on 4 vCPUs (AMD EPYC).", "Our DFT code, HSE06 single point with band energies (4 atoms, 196 k-points, bands at 6 k-points): 70 s on 16 vCPUs (AMD EPYC).", "Our DFT code, HSE06 single point (4 atoms, 196 k-points): 15 s on 16 vCPUs (AMD EPYC).", "Our DFT code, r²SCAN single point with band energies (4 atoms, 196 k-points, bands at 4 k-points): 6 s on 4 vCPUs (AMD EPYC).", "Our DFT code, r²SCAN DFPT Γ-point phonons, permittivity and Born charges with their ground state (4 atoms, 196 k-points, 784-point k-mesh for the density and further k-points of its own for the field's response): 71 s on 4 vCPUs (AMD EPYC).", "Our DFT code, r²SCAN DFPT Γ-point phonons with their ground state (4 atoms, 864 k-points): 16 s on 16 vCPUs (AMD EPYC).", "pydefect, finite-size charge corrections, 17 runs: 2 s each on 4 vCPUs, summing to 34 s.", "Our DFT code, DD-RSH-CAM single point of the perfect supercell for the step to the valence-band top (48 atoms, 1 k-point): 21 s on 16 vCPUs (Intel Xeon).", "Our DFT code, DD-RSH-CAM single point with band edges for the step to the valence-band top (4 atoms, 196 k-points): 23 s on 16 vCPUs (Intel Xeon).", "Its runs, timed or not, include those on the perfect crystal, and the semilocal search for the defect's structures."]}}